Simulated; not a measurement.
{"formula": "C15H13NiS4", "space_group": "P-1", "property": "magnetic ground state among collinear orders", "method": {"name": "r²SCAN+rVV10", "program": "dft", "known_error": "On insulators without a U in our tests, it told rightly whether a magnet has a net moment or is an antiferromagnet in 124 of 135, missed measured ordered moments by 0.4 μB on average, and gave an order to 9 of 22 that really have none. Its competing phases and elements may have used any of our builds. Put on one zero, their energies agreed within 0.13 meV per atom in nine of ten, but about one magnetic run in fifty ended in another state."}, "notes": ["The moments are spins alone, and a site's is that within a sphere whose radius is about 0.4 of its atom's shortest bond.", "A label such as S1 counts that element's sites, in the structure's order.", "Without a U, the gap in r²SCAN+rVV10 of a compound with moments on an open d shell can be several times too narrow."], "caution": "Some of these results are doubtful; see the notes after them.", "structure": {"cell": {"a": 8.692, "b": 9.082, "c": 10.209, "alpha": 86.88, "beta": 83.14, "gamma": 62.2}, "sites": [["Ni", "2i", 0.227, 0.2361, 0.2118], ["C", "2i", 0.0491, 0.0996, 0.7283], ["C", "2i", 0.0581, 0.6934, 0.9669], ["C", "2i", 0.0896, 0.2585, 0.9459], ["C", "2i", 0.1293, 0.8305, 0.3165], ["C", "2i", 0.1483, 0.8026, 0.451], ["C", "2i", 0.2116, 0.2946, 0.4084], ["C", "2i", 0.2721, 0.8001, 0.0808], ["C", "2i", 0.2801, 0.7826, 0.2265], ["C", "2i", 0.2958, 0.3765, 0.3303], ["C", "2i", 0.3124, 0.7277, 0.4966], ["C", "2i", 0.3174, 0.1184, 0.3922], ["C", "2i", 0.4467, 0.2521, 0.2596], ["C", "2i", 0.444, 0.7094, 0.2736], ["C", "2i", 0.4611, 0.092, 0.299], ["C", "2i", 0.461, 0.6814, 0.4073], ["H", "2i", 0.0682, 0.0165, 0.8127], ["H", "2i", 0.0324, 0.8406, 0.5213], ["H", "2i", 0.089, 0.355, 0.4703], ["H", "2i", 0.1497, 0.0308, 0.6486], ["H", "2i", 0.158, 0.9107, 0.0518], ["H", "2i", 0.2468, 0.509, 0.3189], ["H", "2i", 0.2886, 0.0222, 0.4367], ["H", "2i", 0.3232, 0.7048, 0.6013], ["H", "2i", 0.3891, 0.8044, 0.033], ["H", "2i", 0.4103, 0.3765, 0.5587], ["H", "2i", 0.4401, 0.3268, 0.7963], ["H", "2i", 0.4383, 0.0272, 0.7389], ["H", "2i", 0.4649, 0.7247, 0.8121], ["S", "2i", 0.0393, 0.6957, 0.7998], ["S", "2i", 0.0963, 0.268, 0.7737], ["S", "2i", 0.2713, 0.6176, 0.009], ["S", "2i", 0.2887, 0.1925, 0.0068]], "relaxed_in": "r²SCAN+rVV10", "starting_structure": "a measured one from the Crystallography Open Database"}, "values": {"magnetic_order": "antiferromagnetic", "kind_of_order_is_decided_in_this_method": true, "net_moment_μB_per_formula_unit": 0.0, "site_moments_μB": {"Ni": [0.48, -0.48], "S1": [0.04, -0.04], "S4": [0.04, -0.04]}, "list_of_orders": [{"order": "spins opposed in all of the Ni–Ni pairs at 6.14 Å, none at 6.44 Å, none at 7.29 Å and all at 8.62 Å", "energy_meV_per_magnetic_atom": -4.0}, {"order": "the ground state's order (spins opposed in all of the Ni–Ni pairs at 6.14 Å, all at 6.44 Å, all at 7.29 Å and all at 8.62 Å)", "energy_meV_per_magnetic_atom": -4.0}, {"order": "spins opposed in none of the Ni–Ni pairs at 6.14 Å, none at 6.44 Å, all at 7.29 Å and all at 8.62 Å", "energy_meV_per_magnetic_atom": -3.3}, {"order": "spins opposed in none of the Ni–Ni pairs at 6.14 Å, all at 6.44 Å, none at 7.29 Å and all at 8.62 Å", "energy_meV_per_magnetic_atom": -3.2}, {"order": "parallel spins", "energy_meV_per_magnetic_atom": 0}]}, "ground_state": {"method": "r²SCAN+rVV10", "program": "dft", "energy_above_hull_meV_per_atom": 204}, "notes_on_the_results": {"notes": ["By their coarse meshes of k-points, the list's energies can be several meV off.", "Its volume ends 5% smaller than in the measured structure from which it began. The calculation leaves out thermal and zero-point expansion.", "Spins are opposed in all of the Ni–Ni pairs at 6.14 Å and in all at 6.44 Å. The spins form alternating (001) layers, 4.3 to 5.8 Å apart. With its spins parallel, the net moment is 1.00 μB per formula unit, which counts the spin outside the spheres too.", "This is the lowest state found from 17 collinear starts. The list's distances and energies, per Ni, are from rougher runs with fewer k-points, on the structure relaxed from parallel spins. With the two compared states relaxed and with the full k-points, this state lies 4.1 meV per Ni below parallel spins. The order that is lowest in the list has no final run to set against this one, so the pattern of the opposed spins is in doubt. The list leaves out further states, from −3.1 up."]}}